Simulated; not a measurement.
{"formula": "Ba3Au4Al2", "space_group": "C2/m", "property": "relaxed structure and formation energy", "method": {"name": "r²SCAN", "program": "our DFT code", "known_error": "On alloys and other crystals with few anions or none in our tests, it missed measured formation enthalpies by 0.05 eV per atom and volumes by 1.5% on average. Its competing phases and elements may have used any of our builds. Put on one zero, their energies agreed within 0.13 meV per atom in nine of ten, but about one magnetic run in fifty ended in another state."}, "notes": ["A learned potential took the relaxation's first steps, and DFT finished it. No distortion of lower symmetry was looked for, except any that an order of spins or orbitals brings, so the crystal may be unstable against one.", "The values with spin–orbit coupling rest on a further run, with no atom moved. All the others leave it out. In our tests on six compounds, our DFT code and VASP differed by 0.01 eV per atom on average in the coupling's effect on the formation energy.", "The hull is built from a list of measured and predicted phases of these elements, in the same method. Most of those were relaxed by a learned potential and then loosely by DFT, which in a few left the potential's cell as it was.", "In our tests the cohesive energies of 22 transition metals missed by 0.4 eV per atom on average, and a compound carries its elements' errors in proportion.", "The states at the Fermi level are averaged over about 0.1 eV.", "A label such as Ba1 counts that element's sites, in the structure's order.", "The formation energy is relative to bcc Ba, fcc Au and fcc Al.", "Our list of phases has no other structure of this formula, so none was compared."], "values": {"formation_energy_eV_per_atom": -0.703, "energy_above_hull_meV_per_atom": 37, "cohesive_energy_eV_per_atom": 3.7, "band_gap_eV": 0.0, "states_at_fermi_level_per_eV_per_atom": 0.47, "unenhanced_sommerfeld_coefficient_mJ_per_K2_per_mol_of_atoms": 1.12, "density_g_per_cm3": 8.26, "volume_Å3_per_atom": 28.0, "magnetic_order": "none", "formation_energy_with_spin_orbit_eV_per_atom": -0.715, "band_gap_with_spin_orbit_eV": 0.0, "states_at_fermi_level_with_spin_orbit_per_eV_per_atom": 0.49, "dimensions_of_bonding": 3, "is_polar": false, "nearest_neighbours_Å": {"Au–Al": 2.57, "Ba–Au": 3.27}, "neighbours": {"Ba1": "8 Au (4 at 3.46, 2 at 3.54 and 2 at 3.88 Å) and 4 Al at 3.87 Å", "Ba2": "8 Au at 3.27 to 3.69 Å, 4 Al (3 at 3.58 and 1 at 3.64 Å) and 1 Ba at 3.66 Å", "Au1": "3 Al (2 at 2.57 and 1 at 2.63 Å), 6 Ba at 3.54 to 3.69 Å and 2 Au at 3.68 Å", "Au2": "1 Al at 2.66 Å, 2 Au at 3.07 Å and 6 Ba (5 at 3.27 to 3.46 and 1 at 3.88 Å)", "Al": "4 Au (2 at 2.57, 1 at 2.63 and 1 at 2.66 Å), 6 Ba (3 at 3.58, 1 at 3.64 and 2 at 3.87 Å) and 2 Al at 3.68 Å"}, "lowest_mixture_of_other_formulas": [{"formula": "BaAuAl", "space_group": "P2_13", "share_of_atoms": 0.667, "formation_energy_eV_per_atom": -0.702, "structure_is_from": "OQMD"}, {"formula": "BaAu2", "space_group": "P6/mmm", "share_of_atoms": 0.333, "formation_energy_eV_per_atom": -0.816, "structure_is_from": "the Materials Project"}], "energy_above_that_mixture_meV_per_atom": 37}, "structure": {"cell": {"a": 12.505, "b": 4.682, "c": 9.35, "beta": 112.97}, "sites": [["Ba", "2a", 0, 0, 0], ["Ba", "4i", 0.3821, 0, 0.3076], ["Au", "4i", 0.1284, 0, 0.4114], ["Au", "4i", 0.2807, 0, 0.9172], ["Al", "4i", 0.3234, 0, 0.66]], "relaxed_in": "r²SCAN", "before_relaxation": {"source": "a calculated one from the Alexandria database", "space_group": "C2/m", "cell": {"a": 12.548, "b": 4.702, "c": 9.472, "beta": 112.74}, "sites": [["Ba", "2a", 0, 0, 0], ["Ba", "4i", 0.3821, 0, 0.3067], ["Au", "4i", 0.1264, 0, 0.4116], ["Au", "4i", 0.2821, 0, 0.9172], ["Al", "4i", 0.3221, 0, 0.66]]}}, "notes_on_the_results": {"notes": ["No lower state came from starting with parallel spins."]}, "run_times": {"relaxation_and_ground_state": ["The learned potential PET-MAD, first guess at the structure, which DFT may not use (9 atoms): 11 s on 4 vCPUs (Intel Xeon).", "Our DFT code, r²SCAN single point, 4 runs (9 atoms): from 7 s (120 k-points, light settings) to 21 s (120 k-points, spin-polarised, light settings) on 4 vCPUs (AMD EPYC), summing to 63 s.", "Our DFT code, r²SCAN single point (9 atoms, 432 k-points): 16 s on 16 vCPUs (AMD EPYC).", "Our DFT code, r²SCAN relaxation (9 atoms, 180 k-points, 6 steps): 13 s on 16 vCPUs (AMD EPYC).", "Our DFT code, r²SCAN single point with band energies (9 atoms, 240 k-points, bands at 254 k-points): 22 s on 16 vCPUs (AMD EPYC).", "Our DFT code, r²SCAN single point with density of states (9 atoms, 81 k-points, 648-point k-mesh for the density of states): 10 s on 16 vCPUs (AMD EPYC).", "Our DFT code, r²SCAN+SOC single point with density of states (9 atoms, 81 k-points, 648-point k-mesh for the density of states): 34 s on 16 vCPUs (AMD EPYC).", "Together these used 30 vCPU-minutes."]}}